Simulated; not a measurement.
{"formula": "Bi2MnTe4", "space_group": "R-3m", "property": "stiffness", "units": {"bulk modulus": "GPa", "isotropic shear modulus": "GPa", "isotropic Young's modulus": "GPa", "elastic constant C₁₁": "GPa", "elastic constant C₁₂": "GPa", "elastic constant C₁₃": "GPa", "elastic constant C₃₃": "GPa", "elastic constant C₄₄": "GPa", "elastic constant C₆₆": "GPa"}, "notes": ["The starting structure is a measured one from the Crystallography Open Database, with 7 atoms in the primitive cell.", "The ground states with a U are in PBE+U (U = 3.9 eV on Mn).", "Each ground state has the lowest of a few collinear magnetic orders, which needn't be the real crystal's.", "A method without structure_from relaxed the crystal itself. Its time sums all of its runs on this crystal, with any search of magnetic orders. A method with structure_from starts from that ground state, whose runs its time leaves out, and so does one with relaxed_again_from, which then relaxes the crystal by its own method. Runs on elements and free atoms, which many crystals share, are mostly left out too. Machines differ, so like runs' times can differ severalfold. K-points are counted before symmetry."], "caution": "Some of these results are doubtful; see the notes after them.", "calculated": {"the local density approximation": [{"method": "LDA", "program": "our DFT code", "structure_from": "LDA", "calculation": "small strains", "magnetic_order_of_its_ground_state": "antiferromagnetic", "notes": ["The ground state's runs didn't search the filling of the open d or f shell, so a state of lower energy, perhaps with a gap, may have been missed."], "values": {"bulk modulus": 42.2, "isotropic shear modulus": 23.4, "isotropic Young's modulus": 59.2, "isotropic Poisson's ratio": 0.267, "elastic constant C₁₁": 75.9, "elastic constant C₁₂": 25.0, "elastic constant C₁₃": 31.2, "elastic constant C₃₃": 55.9, "elastic constant C₄₄": 32.6, "elastic constant C₆₆": 25.5}, "vCPU_hours": 26, "longest_run": "Our DFT code, LDA relaxation in a fixed cell for the elastic constants (14 atoms, 726 k-points, spin-polarised, 6 steps): 12 min on 32 vCPUs (AMD EPYC)"}], "GGAs": [{"method": "AM05", "program": "VASP 6.6.1", "structure_from": "AM05", "calculation": "small strains", "magnetic_order_of_its_ground_state": "antiferromagnetic", "values": {"isotropic shear modulus": 14.2, "isotropic Young's modulus": 34.3, "isotropic Poisson's ratio": 0.21, "elastic constant C₁₁": 58.8, "elastic constant C₁₂": 16.8, "elastic constant C₁₃": 10.6, "elastic constant C₃₃": 17.2, "elastic constant C₄₄": 13.1, "elastic constant C₆₆": 21.0}}, {"method": "AM05, Hill's mean", "program": "VASP 6.6.1", "structure_from": "AM05", "calculation": "small strains", "magnetic_order_of_its_ground_state": "antiferromagnetic", "values": {"bulk modulus": 19.7}}, {"method": "AM05, Reuss's bound, as under hydrostatic pressure", "program": "VASP 6.6.1", "structure_from": "AM05", "calculation": "small strains", "magnetic_order_of_its_ground_state": "antiferromagnetic", "values": {"bulk modulus": 15.9}}, {"method": "BLYP", "program": "our DFT code", "structure_from": "BLYP", "calculation": "small strains", "magnetic_order_of_its_ground_state": "antiferromagnetic", "qualified_as": {"elastic constant C₁₁": "from a calculation that gave no moduli", "elastic constant C₁₂": "from a calculation that gave no moduli", "elastic constant C₁₃": "from a calculation that gave no moduli", "elastic constant C₃₃": "from a calculation that gave no moduli", "elastic constant C₄₄": "from a calculation that gave no moduli", "elastic constant C₆₆": "from a calculation that gave no moduli"}, "caution": "Some of these results are doubtful; see the notes after them.", "values": {"elastic constant C₁₁": 32.2, "elastic constant C₁₂": 11.7, "elastic constant C₁₃": 0.0, "elastic constant C₃₃": 0.0, "elastic constant C₄₄": 0.0, "elastic constant C₆₆": 10.3}, "vCPU_hours": 8.1, "longest_run": "Our DFT code, BLYP relaxation in a fixed cell for the elastic constants (14 atoms, 81 k-points, spin-polarised, 7 steps): 6.7 min on 16 vCPUs (Intel Xeon)"}, {"method": "PBE", "program": "our DFT code", "structure_from": "PBE", "calculation": "small strains", "magnetic_order_of_its_ground_state": "antiferromagnetic", "values": {"isotropic shear modulus": 9.86, "isotropic Young's modulus": 24.1, "isotropic Poisson's ratio": 0.223, "elastic constant C₁₁": 53.4, "elastic constant C₁₂": 16.5, "elastic constant C₁₃": 6.3, "elastic constant C₃₃": 9.9, "elastic constant C₄₄": 6.1, "elastic constant C₆₆": 18.5}, "vCPU_hours": 6.9, "longest_run": "Our DFT code, PBE relaxation in a fixed cell for the elastic constants (14 atoms, 120 k-points, spin-polarised, 6 steps): 4.5 min on 16 vCPUs (AMD EPYC)", "time_is_shared_with": ["PBE, Hill's mean", "PBE, Reuss's bound, as under hydrostatic pressure"]}, {"method": "PBE, Hill's mean", "program": "our DFT code", "structure_from": "PBE", "calculation": "small strains", "magnetic_order_of_its_ground_state": "antiferromagnetic", "values": {"bulk modulus": 14.5}, "vCPU_hours": 6.9, "longest_run": "Our DFT code, PBE relaxation in a fixed cell for the elastic constants (14 atoms, 120 k-points, spin-polarised, 6 steps): 4.5 min on 16 vCPUs (AMD EPYC)", "time_is_shared_with": ["PBE, Reuss's bound, as under hydrostatic pressure", "PBE"]}, {"method": "PBE, Reuss's bound, as under hydrostatic pressure", "program": "our DFT code", "structure_from": "PBE", "calculation": "small strains", "magnetic_order_of_its_ground_state": "antiferromagnetic", "values": {"bulk modulus": 9.5}, "vCPU_hours": 6.9, "longest_run": "Our DFT code, PBE relaxation in a fixed cell for the elastic constants (14 atoms, 120 k-points, spin-polarised, 6 steps): 4.5 min on 16 vCPUs (AMD EPYC)", "time_is_shared_with": ["PBE, Hill's mean", "PBE"]}, {"method": "PBEsol", "program": "our DFT code", "structure_from": "PBEsol", "calculation": "small strains", "magnetic_order_of_its_ground_state": "antiferromagnetic", "values": {"bulk modulus": 35.2, "isotropic shear modulus": 20.5, "isotropic Young's modulus": 51.5, "isotropic Poisson's ratio": 0.256, "elastic constant C₁₁": 69.6, "elastic constant C₁₂": 22.5, "elastic constant C₁₃": 24.3, "elastic constant C₃₃": 43.1, "elastic constant C₄₄": 26.2, "elastic constant C₆₆": 23.5}, "vCPU_hours": 13, "longest_run": "Our DFT code, PBEsol relaxation in a fixed cell for the elastic constants (14 atoms, 726 k-points, spin-polarised, 5 steps): 3.9 min on 16 vCPUs (AMD EPYC)"}, {"method": "revPBE", "program": "our DFT code", "structure_from": "revPBE", "calculation": "small strains", "magnetic_order_of_its_ground_state": "antiferromagnetic", "qualified_as": {"elastic constant C₁₁": "from a calculation that gave no moduli", "elastic constant C₁₂": "from a calculation that gave no moduli", "elastic constant C₁₃": "from a calculation that gave no moduli", "elastic constant C₃₃": "from a calculation that gave no moduli", "elastic constant C₄₄": "from a calculation that gave no moduli", "elastic constant C₆₆": "from a calculation that gave no moduli"}, "caution": "Some of these results are doubtful; see the notes after them.", "values": {"elastic constant C₁₁": 39.9, "elastic constant C₁₂": 11.5, "elastic constant C₁₃": 0.1, "elastic constant C₃₃": 0.5, "elastic constant C₄₄": 0.1, "elastic constant C₆₆": 14.2}, "vCPU_hours": 3.3, "longest_run": "Our DFT code, revPBE relaxation in a fixed cell for the elastic constants (14 atoms, 100 k-points, spin-polarised, 5 steps): 1.8 min on 16 vCPUs (AMD EPYC)"}, {"method": "RPBE", "program": "our DFT code", "structure_from": "RPBE", "calculation": "small strains", "magnetic_order_of_its_ground_state": "antiferromagnetic", "qualified_as": {"elastic constant C₁₁": "from a calculation that gave no moduli", "elastic constant C₁₂": "from a calculation that gave no moduli", "elastic constant C₁₃": "from a calculation that gave no moduli", "elastic constant C₃₃": "from a calculation that gave no moduli", "elastic constant C₄₄": "from a calculation that gave no moduli", "elastic constant C₆₆": "from a calculation that gave no moduli"}, "caution": "Some of these results are doubtful; see the notes after them.", "values": {"elastic constant C₁₁": 41.6, "elastic constant C₁₂": 12.3, "elastic constant C₁₃": 0.6, "elastic constant C₃₃": 1.6, "elastic constant C₄₄": 0.1, "elastic constant C₆₆": 14.6}, "vCPU_hours": 4.6, "longest_run": "Our DFT code, RPBE relaxation in a fixed cell for the elastic constants (14 atoms, 96 k-points, spin-polarised, 6 steps): 4.0 min on 16 vCPUs (Intel Xeon)"}], "GGAs with dispersion forces": [{"method": "BEEF-vdW", "program": "VASP 6.6.1", "structure_from": "BEEF-vdW", "calculation": "small strains", "magnetic_order_of_its_ground_state": "antiferromagnetic", "values": {"isotropic shear modulus": 12.1, "isotropic Young's modulus": 29.7, "isotropic Poisson's ratio": 0.226, "elastic constant C₁₁": 52.8, "elastic constant C₁₂": 17.6, "elastic constant C₁₃": 9.0, "elastic constant C₃₃": 16.3, "elastic constant C₄₄": 10.1, "elastic constant C₆₆": 17.6}}, {"method": "BEEF-vdW, Hill's mean", "program": "VASP 6.6.1", "structure_from": "BEEF-vdW", "calculation": "small strains", "magnetic_order_of_its_ground_state": "antiferromagnetic", "values": {"bulk modulus": 18.1}}, {"method": "BEEF-vdW, Reuss's bound, as under hydrostatic pressure", "program": "VASP 6.6.1", "structure_from": "BEEF-vdW", "calculation": "small strains", "magnetic_order_of_its_ground_state": "antiferromagnetic", "values": {"bulk modulus": 14.7}}, {"method": "optB86b-vdW", "program": "VASP 6.6.1", "structure_from": "optB86b-vdW", "calculation": "small strains", "magnetic_order_of_its_ground_state": "antiferromagnetic", "values": {"bulk modulus": 33.4, "isotropic shear modulus": 19.1, "isotropic Young's modulus": 48.0, "isotropic Poisson's ratio": 0.261, "elastic constant C₁₁": 66.6, "elastic constant C₁₂": 22.3, "elastic constant C₁₃": 22.8, "elastic constant C₃₃": 40.3, "elastic constant C₄₄": 23.5, "elastic constant C₆₆": 22.2}}, {"method": "optB88-vdW", "program": "VASP 6.6.1", "structure_from": "optB88-vdW", "calculation": "small strains", "magnetic_order_of_its_ground_state": "antiferromagnetic", "values": {"isotropic shear modulus": 17.6, "isotropic Young's modulus": 44.7, "isotropic Poisson's ratio": 0.267, "elastic constant C₁₁": 64.0, "elastic constant C₁₂": 22.8, "elastic constant C₁₃": 21.4, "elastic constant C₃₃": 38.4, "elastic constant C₄₄": 20.2, "elastic constant C₆₆": 20.6}}, {"method": "optB88-vdW, Hill's mean", "program": "VASP 6.6.1", "structure_from": "optB88-vdW", "calculation": "small strains", "magnetic_order_of_its_ground_state": "antiferromagnetic", "values": {"bulk modulus": 32.0}}, {"method": "optB88-vdW, Reuss's bound, as under hydrostatic pressure", "program": "VASP 6.6.1", "structure_from": "optB88-vdW", "calculation": "small strains", "magnetic_order_of_its_ground_state": "antiferromagnetic", "values": {"bulk modulus": 31.0}}, {"method": "PBE+D3", "program": "our DFT code", "structure_from": "PBE+D3", "calculation": "small strains", "magnetic_order_of_its_ground_state": "antiferromagnetic", "caution": "Some of these results are doubtful; see the notes after them.", "values": {"bulk modulus": 38.9, "isotropic shear modulus": 22.2, "isotropic Young's modulus": 55.9, "isotropic Poisson's ratio": 0.26, "elastic constant C₁₁": 72.5, "elastic constant C₁₂": 22.9, "elastic constant C₁₃": 27.9, "elastic constant C₃₃": 50.7, "elastic constant C₄₄": 30.5, "elastic constant C₆₆": 24.8}, "vCPU_hours": 29, "longest_run": "Our DFT code, PBE+D3 relaxation in a fixed cell for the elastic constants (14 atoms, 726 k-points, spin-polarised, 5 steps): 14 min on 32 vCPUs (Intel Xeon)"}, {"method": "rev-vdW-DF2", "program": "VASP 6.6.1", "structure_from": "rev-vdW-DF2", "calculation": "small strains", "magnetic_order_of_its_ground_state": "antiferromagnetic", "values": {"bulk modulus": 33.3, "isotropic shear modulus": 19.0, "isotropic Young's modulus": 47.8, "isotropic Poisson's ratio": 0.261, "elastic constant C₁₁": 65.8, "elastic constant C₁₂": 22.1, "elastic constant C₁₃": 22.7, "elastic constant C₃₃": 40.6, "elastic constant C₄₄": 23.3, "elastic constant C₆₆": 21.9}}, {"method": "revPBE+D3", "program": "our DFT code", "structure_from": "revPBE+D3", "calculation": "small strains", "magnetic_order_of_its_ground_state": "antiferromagnetic", "caution": "Some of these results are doubtful; see the notes after them.", "values": {"bulk modulus": 43.9, "isotropic shear modulus": 25.0, "isotropic Young's modulus": 63.0, "isotropic Poisson's ratio": 0.261, "elastic constant C₁₁": 78.2, "elastic constant C₁₂": 23.0, "elastic constant C₁₃": 33.0, "elastic constant C₃₃": 61.0, "elastic constant C₄₄": 37.7, "elastic constant C₆₆": 27.6}, "vCPU_hours": 24, "longest_run": "Our DFT code, revPBE+D3 relaxation in a fixed cell for the elastic constants (14 atoms, 726 k-points, spin-polarised, 5 steps): 12 min on 32 vCPUs (Intel Xeon)"}, {"method": "rVV10", "program": "VASP 6.6.1", "structure_from": "rVV10", "calculation": "small strains", "magnetic_order_of_its_ground_state": "antiferromagnetic", "values": {"bulk modulus": 35.2, "isotropic shear modulus": 17.8, "isotropic Young's modulus": 45.6, "isotropic Poisson's ratio": 0.284, "elastic constant C₁₁": 63.4, "elastic constant C₁₂": 24.9, "elastic constant C₁₃": 25.0, "elastic constant C₃₃": 44.9, "elastic constant C₄₄": 21.6, "elastic constant C₆₆": 19.2}}, {"method": "vdW-DF-cx", "program": "VASP 6.6.1", "structure_from": "vdW-DF-cx", "calculation": "small strains", "magnetic_order_of_its_ground_state": "antiferromagnetic", "values": {"bulk modulus": 36.9, "isotropic shear modulus": 20.7, "isotropic Young's modulus": 52.3, "isotropic Poisson's ratio": 0.264, "elastic constant C₁₁": 69.9, "elastic constant C₁₂": 23.0, "elastic constant C₁₃": 26.2, "elastic constant C₃₃": 46.5, "elastic constant C₄₄": 27.4, "elastic constant C₆₆": 23.5}}, {"method": "vdW-DF2", "program": "VASP 6.6.1", "structure_from": "vdW-DF2", "calculation": "small strains", "magnetic_order_of_its_ground_state": "antiferromagnetic", "values": {"isotropic shear modulus": 11.7, "isotropic Young's modulus": 30.2, "isotropic Poisson's ratio": 0.292, "elastic constant C₁₁": 48.7, "elastic constant C₁₂": 22.6, "elastic constant C₁₃": 14.8, "elastic constant C₃₃": 28.3, "elastic constant C₄₄": 11.1, "elastic constant C₆₆": 13.1}}, {"method": "vdW-DF2, Hill's mean", "program": "VASP 6.6.1", "structure_from": "vdW-DF2", "calculation": "small strains", "magnetic_order_of_its_ground_state": "antiferromagnetic", "values": {"bulk modulus": 24.3}}, {"method": "vdW-DF2, Reuss's bound, as under hydrostatic pressure", "program": "VASP 6.6.1", "structure_from": "vdW-DF2", "calculation": "small strains", "magnetic_order_of_its_ground_state": "antiferromagnetic", "values": {"bulk modulus": 23.0}}, {"method": "vdW-DF3-opt2", "program": "VASP 6.6.1", "structure_from": "vdW-DF3-opt2", "calculation": "small strains", "magnetic_order_of_its_ground_state": "antiferromagnetic", "values": {"bulk modulus": 35.0, "isotropic shear modulus": 19.7, "isotropic Young's modulus": 49.7, "isotropic Poisson's ratio": 0.263, "elastic constant C₁₁": 67.3, "elastic constant C₁₂": 22.8, "elastic constant C₁₃": 24.4, "elastic constant C₃₃": 43.4, "elastic constant C₄₄": 25.1, "elastic constant C₆₆": 22.2}}], "meta-GGAs": [{"method": "LAK", "program": "VASP 6.6.1", "structure_from": "LAK", "calculation": "small strains", "magnetic_order_of_its_ground_state": "ferromagnetic, undecided", "values": {"isotropic shear modulus": 11.6, "isotropic Young's modulus": 30.2, "isotropic Poisson's ratio": 0.302, "elastic constant C₁₁": 53.6, "elastic constant C₁₂": 25.7, "elastic constant C₁₃": 14.2, "elastic constant C₃₃": 29.3, "elastic constant C₄₄": 9.3, "elastic constant C₆₆": 14.0}}, {"method": "LAK, Hill's mean", "program": "VASP 6.6.1", "structure_from": "LAK", "calculation": "small strains", "magnetic_order_of_its_ground_state": "ferromagnetic, undecided", "values": {"bulk modulus": 25.5}}, {"method": "LAK, Reuss's bound, as under hydrostatic pressure", "program": "VASP 6.6.1", "structure_from": "LAK", "calculation": "small strains", "magnetic_order_of_its_ground_state": "ferromagnetic, undecided", "values": {"bulk modulus": 23.7}}, {"method": "MS2", "program": "VASP 6.6.1", "structure_from": "MS2", "calculation": "small strains", "magnetic_order_of_its_ground_state": "antiferromagnetic", "values": {"isotropic shear modulus": 16.5, "isotropic Young's modulus": 39.8, "isotropic Poisson's ratio": 0.203, "elastic constant C₁₁": 64.4, "elastic constant C₁₂": 18.4, "elastic constant C₁₃": 12.3, "elastic constant C₃₃": 20.2, "elastic constant C₄₄": 17.1, "elastic constant C₆₆": 23.0}}, {"method": "MS2, Hill's mean", "program": "VASP 6.6.1", "structure_from": "MS2", "calculation": "small strains", "magnetic_order_of_its_ground_state": "antiferromagnetic", "values": {"bulk modulus": 22.3}}, {"method": "MS2, Reuss's bound, as under hydrostatic pressure", "program": "VASP 6.6.1", "structure_from": "MS2", "calculation": "small strains", "magnetic_order_of_its_ground_state": "antiferromagnetic", "values": {"bulk modulus": 18.5}}, {"method": "revTPSS", "program": "VASP 6.6.1", "structure_from": "revTPSS", "calculation": "small strains", "magnetic_order_of_its_ground_state": "antiferromagnetic", "values": {"isotropic shear modulus": 16.0, "isotropic Young's modulus": 39.5, "isotropic Poisson's ratio": 0.235, "elastic constant C₁₁": 60.0, "elastic constant C₁₂": 18.1, "elastic constant C₁₃": 14.5, "elastic constant C₃₃": 27.1, "elastic constant C₄₄": 16.3, "elastic constant C₆₆": 21.0}}, {"method": "revTPSS, Hill's mean", "program": "VASP 6.6.1", "structure_from": "revTPSS", "calculation": "small strains", "magnetic_order_of_its_ground_state": "antiferromagnetic", "values": {"bulk modulus": 24.8}}, {"method": "revTPSS, Reuss's bound, as under hydrostatic pressure", "program": "VASP 6.6.1", "structure_from": "revTPSS", "calculation": "small strains", "magnetic_order_of_its_ground_state": "antiferromagnetic", "values": {"bulk modulus": 22.8}}, {"method": "r²SCAN", "program": "our DFT code", "structure_from": "r²SCAN", "calculation": "small strains", "magnetic_order_of_its_ground_state": "antiferromagnetic", "values": {"isotropic shear modulus": 13.7, "isotropic Young's modulus": 34.2, "isotropic Poisson's ratio": 0.249, "elastic constant C₁₁": 63.4, "elastic constant C₁₂": 20.6, "elastic constant C₁₃": 11.2, "elastic constant C₃₃": 22.3, "elastic constant C₄₄": 9.7, "elastic constant C₆₆": 21.4}, "vCPU_hours": 1.3, "longest_run": "Our DFT code, r²SCAN relaxation in a fixed cell for the elastic constants (14 atoms, 49 k-points, spin-polarised, 5 steps): 69 s on 16 vCPUs (Intel Xeon)", "time_is_shared_with": ["r²SCAN, Hill's mean", "r²SCAN, Reuss's bound, as under hydrostatic pressure"]}, {"method": "r²SCAN", "program": "VASP 6.6.1", "structure_from": "r²SCAN", "calculation": "small strains", "magnetic_order_of_its_ground_state": "ferromagnetic, undecided", "values": {"isotropic shear modulus": 13.7, "isotropic Young's modulus": 34.5, "isotropic Poisson's ratio": 0.255, "elastic constant C₁₁": 64.0, "elastic constant C₁₂": 20.9, "elastic constant C₁₃": 12.0, "elastic constant C₃₃": 23.1, "elastic constant C₄₄": 9.7, "elastic constant C₆₆": 21.5}}, {"method": "r²SCAN+D3", "program": "our DFT code", "structure_from": "r²SCAN+D3", "calculation": "small strains", "magnetic_order_of_its_ground_state": "antiferromagnetic", "caution": "Some of these results are doubtful; see the notes after them.", "values": {"isotropic shear modulus": 18.6, "isotropic Young's modulus": 46.8, "isotropic Poisson's ratio": 0.254, "elastic constant C₁₁": 70.7, "elastic constant C₁₂": 23.0, "elastic constant C₁₃": 18.9, "elastic constant C₃₃": 37.0, "elastic constant C₄₄": 18.1, "elastic constant C₆₆": 23.9}, "vCPU_hours": 2.6, "longest_run": "Our DFT code, r²SCAN+D3 relaxation in a fixed cell for the elastic constants (14 atoms, 169 k-points, spin-polarised, 6 steps): 2.3 min on 16 vCPUs (AMD EPYC)", "time_is_shared_with": ["r²SCAN+D3, Hill's mean", "r²SCAN+D3, Reuss's bound, as under hydrostatic pressure"]}, {"method": "r²SCAN+D3, Hill's mean", "program": "our DFT code", "structure_from": "r²SCAN+D3", "calculation": "small strains", "magnetic_order_of_its_ground_state": "antiferromagnetic", "caution": "Some of these results are doubtful; see the notes after them.", "values": {"bulk modulus": 31.6}, "vCPU_hours": 2.6, "longest_run": "Our DFT code, r²SCAN+D3 relaxation in a fixed cell for the elastic constants (14 atoms, 169 k-points, spin-polarised, 6 steps): 2.3 min on 16 vCPUs (AMD EPYC)", "time_is_shared_with": ["r²SCAN+D3, Reuss's bound, as under hydrostatic pressure", "r²SCAN+D3"]}, {"method": "r²SCAN+D3, Reuss's bound, as under hydrostatic pressure", "program": "our DFT code", "structure_from": "r²SCAN+D3", "calculation": "small strains", "magnetic_order_of_its_ground_state": "antiferromagnetic", "caution": "Some of these results are doubtful; see the notes after them.", "values": {"bulk modulus": 29.9}, "vCPU_hours": 2.6, "longest_run": "Our DFT code, r²SCAN+D3 relaxation in a fixed cell for the elastic constants (14 atoms, 169 k-points, spin-polarised, 6 steps): 2.3 min on 16 vCPUs (AMD EPYC)", "time_is_shared_with": ["r²SCAN+D3, Hill's mean", "r²SCAN+D3"]}, {"method": "r²SCAN+D4", "program": "our DFT code", "structure_from": "r²SCAN+D4", "calculation": "small strains", "magnetic_order_of_its_ground_state": "antiferromagnetic", "values": {"isotropic shear modulus": 17.4, "isotropic Young's modulus": 43.8, "isotropic Poisson's ratio": 0.256, "elastic constant C₁₁": 68.8, "elastic constant C₁₂": 22.7, "elastic constant C₁₃": 17.3, "elastic constant C₃₃": 34.1, "elastic constant C₄₄": 15.8, "elastic constant C₆₆": 23.1}, "vCPU_hours": 1.6, "longest_run": "Our DFT code, r²SCAN+D4 relaxation in a fixed cell for the elastic constants (14 atoms, 49 k-points, spin-polarised, 5 steps): 1.7 min on 16 vCPUs (AMD EPYC)", "time_is_shared_with": ["r²SCAN+D4, Hill's mean", "r²SCAN+D4, Reuss's bound, as under hydrostatic pressure"]}, {"method": "r²SCAN+D4, Hill's mean", "program": "our DFT code", "structure_from": "r²SCAN+D4", "calculation": "small strains", "magnetic_order_of_its_ground_state": "antiferromagnetic", "values": {"bulk modulus": 29.8}, "vCPU_hours": 1.6, "longest_run": "Our DFT code, r²SCAN+D4 relaxation in a fixed cell for the elastic constants (14 atoms, 49 k-points, spin-polarised, 5 steps): 1.7 min on 16 vCPUs (AMD EPYC)", "time_is_shared_with": ["r²SCAN+D4, Reuss's bound, as under hydrostatic pressure", "r²SCAN+D4"]}, {"method": "r²SCAN+D4, Reuss's bound, as under hydrostatic pressure", "program": "our DFT code", "structure_from": "r²SCAN+D4", "calculation": "small strains", "magnetic_order_of_its_ground_state": "antiferromagnetic", "values": {"bulk modulus": 27.9}, "vCPU_hours": 1.6, "longest_run": "Our DFT code, r²SCAN+D4 relaxation in a fixed cell for the elastic constants (14 atoms, 49 k-points, spin-polarised, 5 steps): 1.7 min on 16 vCPUs (AMD EPYC)", "time_is_shared_with": ["r²SCAN+D4, Hill's mean", "r²SCAN+D4"]}, {"method": "r²SCAN+rVV10", "program": "our DFT code", "structure_from": "r²SCAN+rVV10", "calculation": "small strains", "magnetic_order_of_its_ground_state": "antiferromagnetic", "values": {"isotropic shear modulus": 18.7, "isotropic Young's modulus": 47.0, "isotropic Poisson's ratio": 0.257, "elastic constant C₁₁": 71.1, "elastic constant C₁₂": 23.5, "elastic constant C₁₃": 19.7, "elastic constant C₃₃": 37.8, "elastic constant C₄₄": 18.4, "elastic constant C₆₆": 23.8}, "vCPU_hours": 4.7, "longest_run": "Our DFT code, r²SCAN+rVV10 relaxation in a fixed cell for the elastic constants (14 atoms, 169 k-points, spin-polarised, 5 steps): 5.2 min on 16 vCPUs (Intel Xeon)", "time_is_shared_with": ["r²SCAN+rVV10, Hill's mean", "r²SCAN+rVV10, Reuss's bound, as under hydrostatic pressure"]}, {"method": "r²SCAN+rVV10, Hill's mean", "program": "our DFT code", "structure_from": "r²SCAN+rVV10", "calculation": "small strains", "magnetic_order_of_its_ground_state": "antiferromagnetic", "values": {"bulk modulus": 32.3}, "vCPU_hours": 4.7, "longest_run": "Our DFT code, r²SCAN+rVV10 relaxation in a fixed cell for the elastic constants (14 atoms, 169 k-points, spin-polarised, 5 steps): 5.2 min on 16 vCPUs (Intel Xeon)", "time_is_shared_with": ["r²SCAN+rVV10, Reuss's bound, as under hydrostatic pressure", "r²SCAN+rVV10"]}, {"method": "r²SCAN+rVV10, Reuss's bound, as under hydrostatic pressure", "program": "our DFT code", "structure_from": "r²SCAN+rVV10", "calculation": "small strains", "magnetic_order_of_its_ground_state": "antiferromagnetic", "values": {"bulk modulus": 30.6}, "vCPU_hours": 4.7, "longest_run": "Our DFT code, r²SCAN+rVV10 relaxation in a fixed cell for the elastic constants (14 atoms, 169 k-points, spin-polarised, 5 steps): 5.2 min on 16 vCPUs (Intel Xeon)", "time_is_shared_with": ["r²SCAN+rVV10, Hill's mean", "r²SCAN+rVV10"]}, {"method": "r²SCAN, Hill's mean", "program": "our DFT code", "structure_from": "r²SCAN", "calculation": "small strains", "magnetic_order_of_its_ground_state": "antiferromagnetic", "values": {"bulk modulus": 22.7}, "vCPU_hours": 1.3, "longest_run": "Our DFT code, r²SCAN relaxation in a fixed cell for the elastic constants (14 atoms, 49 k-points, spin-polarised, 5 steps): 69 s on 16 vCPUs (Intel Xeon)", "time_is_shared_with": ["r²SCAN, Reuss's bound, as under hydrostatic pressure", "r²SCAN"]}, {"method": "r²SCAN, Hill's mean", "program": "VASP 6.6.1", "structure_from": "r²SCAN", "calculation": "small strains", "magnetic_order_of_its_ground_state": "ferromagnetic, undecided", "values": {"bulk modulus": 23.4}}, {"method": "r²SCAN, Reuss's bound, as under hydrostatic pressure", "program": "our DFT code", "structure_from": "r²SCAN", "calculation": "small strains", "magnetic_order_of_its_ground_state": "antiferromagnetic", "values": {"bulk modulus": 19.4}, "vCPU_hours": 1.3, "longest_run": "Our DFT code, r²SCAN relaxation in a fixed cell for the elastic constants (14 atoms, 49 k-points, spin-polarised, 5 steps): 69 s on 16 vCPUs (Intel Xeon)", "time_is_shared_with": ["r²SCAN, Hill's mean", "r²SCAN"]}, {"method": "r²SCAN, Reuss's bound, as under hydrostatic pressure", "program": "VASP 6.6.1", "structure_from": "r²SCAN", "calculation": "small strains", "magnetic_order_of_its_ground_state": "ferromagnetic, undecided", "values": {"bulk modulus": 20.1}}, {"method": "SCAN", "program": "VASP 6.6.1", "structure_from": "SCAN", "calculation": "small strains", "magnetic_order_of_its_ground_state": "antiferromagnetic", "values": {"isotropic shear modulus": 15.3, "isotropic Young's modulus": 38.0, "isotropic Poisson's ratio": 0.242, "elastic constant C₁₁": 63.4, "elastic constant C₁₂": 21.0, "elastic constant C₁₃": 13.8, "elastic constant C₃₃": 24.6, "elastic constant C₄₄": 13.7, "elastic constant C₆₆": 21.2}}, {"method": "SCAN, Hill's mean", "program": "VASP 6.6.1", "structure_from": "SCAN", "calculation": "small strains", "magnetic_order_of_its_ground_state": "antiferromagnetic", "values": {"bulk modulus": 24.6}}, {"method": "SCAN, Reuss's bound, as under hydrostatic pressure", "program": "VASP 6.6.1", "structure_from": "SCAN", "calculation": "small strains", "magnetic_order_of_its_ground_state": "antiferromagnetic", "values": {"bulk modulus": 21.6}}], "functionals with a Hubbard U": [{"method": "PBE+U", "program": "our DFT code", "structure_from": "PBE+U", "calculation": "small strains", "magnetic_order_of_its_ground_state": "antiferromagnetic, undecided", "values": {"isotropic shear modulus": 10.1, "isotropic Young's modulus": 24.6, "isotropic Poisson's ratio": 0.216, "elastic constant C₁₁": 54.7, "elastic constant C₁₂": 16.7, "elastic constant C₁₃": 6.2, "elastic constant C₃₃": 9.6, "elastic constant C₄₄": 6.3, "elastic constant C₆₆": 19.0}, "vCPU_hours": 2.3, "longest_run": "Our DFT code, PBE+U relaxation in a fixed cell for the elastic constants (14 atoms, 169 k-points, spin-polarised, 6 steps): 2.3 min on 16 vCPUs (AMD EPYC)", "time_is_shared_with": ["PBE+U, Hill's mean", "PBE+U, Reuss's bound, as under hydrostatic pressure"]}, {"method": "PBE+U, Hill's mean", "program": "our DFT code", "structure_from": "PBE+U", "calculation": "small strains", "magnetic_order_of_its_ground_state": "antiferromagnetic, undecided", "values": {"bulk modulus": 14.5}, "vCPU_hours": 2.3, "longest_run": "Our DFT code, PBE+U relaxation in a fixed cell for the elastic constants (14 atoms, 169 k-points, spin-polarised, 6 steps): 2.3 min on 16 vCPUs (AMD EPYC)", "time_is_shared_with": ["PBE+U, Reuss's bound, as under hydrostatic pressure", "PBE+U"]}, {"method": "PBE+U, Reuss's bound, as under hydrostatic pressure", "program": "our DFT code", "structure_from": "PBE+U", "calculation": "small strains", "magnetic_order_of_its_ground_state": "antiferromagnetic, undecided", "values": {"bulk modulus": 9.25}, "vCPU_hours": 2.3, "longest_run": "Our DFT code, PBE+U relaxation in a fixed cell for the elastic constants (14 atoms, 169 k-points, spin-polarised, 6 steps): 2.3 min on 16 vCPUs (AMD EPYC)", "time_is_shared_with": ["PBE+U, Hill's mean", "PBE+U"]}], "hybrid functionals": [{"method": "B3LYP", "program": "our DFT code", "structure_from": "B3LYP", "calculation": "small strains in a hybrid", "magnetic_order_of_its_ground_state": "antiferromagnetic, undecided", "qualified_as": {"elastic constant C₁₁": "from a calculation that gave no moduli", "elastic constant C₁₂": "from a calculation that gave no moduli", "elastic constant C₁₃": "from a calculation that gave no moduli", "elastic constant C₃₃": "from a calculation that gave no moduli", "elastic constant C₄₄": "from a calculation that gave no moduli", "elastic constant C₆₆": "from a calculation that gave no moduli"}, "notes": ["Our DFT code strained the relaxed crystal in B3LYP. Its stresses aren't corrected for its coarse k-mesh, since we make no such correction for a magnetic insulator."], "caution": "Some of these results are doubtful; see the notes after them.", "values": {"elastic constant C₁₁": 40.3, "elastic constant C₁₂": 15.7, "elastic constant C₁₃": 0.0, "elastic constant C₃₃": 0.1, "elastic constant C₄₄": 0.1, "elastic constant C₆₆": 12.3}, "vCPU_hours": 78, "longest_run": "Our DFT code, B3LYP relaxation in a fixed cell for the elastic constants (14 atoms, 25 k-points, spin-polarised, 7 steps): 45 min on 32 vCPUs (Intel Xeon)"}, {"method": "HSE06+D3", "program": "our DFT code", "structure_from": "HSE06+D3", "calculation": "small strains in HSE06", "magnetic_order_of_its_ground_state": "antiferromagnetic, undecided", "notes": ["Our DFT code strained the relaxed crystal in HSE06+D3. Its stresses aren't corrected for its coarse k-mesh, since we make no such correction for a magnetic insulator."], "caution": "Some of these results are doubtful; see the notes after them.", "values": {"bulk modulus": 45.6, "isotropic shear modulus": 26.7, "isotropic Young's modulus": 67.1, "isotropic Poisson's ratio": 0.255, "elastic constant C₁₁": 86.5, "elastic constant C₁₂": 26.2, "elastic constant C₁₃": 31.7, "elastic constant C₃₃": 61.3, "elastic constant C₄₄": 34.9, "elastic constant C₆₆": 30.2}, "vCPU_hours": 28, "longest_run": "Our DFT code, HSE06+D3 relaxation in a fixed cell for the elastic constants (14 atoms, 25 k-points, spin-polarised, 7 steps): 27 min on 16 vCPUs (Intel Xeon)"}, {"method": "HSEsol", "program": "our DFT code", "structure_from": "HSEsol", "calculation": "small strains in a hybrid", "magnetic_order_of_its_ground_state": "antiferromagnetic, undecided", "notes": ["Our DFT code strained the relaxed crystal in HSEsol. Its stresses aren't corrected for its coarse k-mesh, since we make no such correction for a magnetic insulator."], "values": {"isotropic shear modulus": 19.8, "isotropic Young's modulus": 49.1, "isotropic Poisson's ratio": 0.24, "elastic constant C₁₁": 74.7, "elastic constant C₁₂": 23.6, "elastic constant C₁₃": 18.7, "elastic constant C₃₃": 34.3, "elastic constant C₄₄": 19.8, "elastic constant C₆₆": 25.6}, "vCPU_hours": 29, "longest_run": "Our DFT code, HSEsol relaxation in a fixed cell for the elastic constants (14 atoms, 25 k-points, spin-polarised, 6 steps): 42 min on 16 vCPUs (AMD EPYC)", "time_is_shared_with": ["HSEsol, Hill's mean", "HSEsol, Reuss's bound, as under hydrostatic pressure"]}, {"method": "HSEsol, Hill's mean", "program": "our DFT code", "structure_from": "HSEsol", "calculation": "small strains in a hybrid", "magnetic_order_of_its_ground_state": "antiferromagnetic, undecided", "notes": ["Our DFT code strained the relaxed crystal in HSEsol. Its stresses aren't corrected for its coarse k-mesh, since we make no such correction for a magnetic insulator."], "values": {"bulk modulus": 31.5}, "vCPU_hours": 29, "longest_run": "Our DFT code, HSEsol relaxation in a fixed cell for the elastic constants (14 atoms, 25 k-points, spin-polarised, 6 steps): 42 min on 16 vCPUs (AMD EPYC)", "time_is_shared_with": ["HSEsol, Reuss's bound, as under hydrostatic pressure", "HSEsol"]}, {"method": "HSEsol, Reuss's bound, as under hydrostatic pressure", "program": "our DFT code", "structure_from": "HSEsol", "calculation": "small strains in a hybrid", "magnetic_order_of_its_ground_state": "antiferromagnetic, undecided", "notes": ["Our DFT code strained the relaxed crystal in HSEsol. Its stresses aren't corrected for its coarse k-mesh, since we make no such correction for a magnetic insulator."], "values": {"bulk modulus": 29.0}, "vCPU_hours": 29, "longest_run": "Our DFT code, HSEsol relaxation in a fixed cell for the elastic constants (14 atoms, 25 k-points, spin-polarised, 6 steps): 42 min on 16 vCPUs (AMD EPYC)", "time_is_shared_with": ["HSEsol, Hill's mean", "HSEsol"]}, {"method": "PBE0", "program": "our DFT code", "structure_from": "PBE0", "calculation": "small strains in a hybrid", "magnetic_order_of_its_ground_state": "antiferromagnetic, undecided", "notes": ["Our DFT code strained the relaxed crystal in PBE0. Its stresses aren't corrected for its coarse k-mesh, since we make no such correction for a magnetic insulator."], "values": {"isotropic shear modulus": 11.7, "isotropic Young's modulus": 28.6, "isotropic Poisson's ratio": 0.22, "elastic constant C₁₁": 62.6, "elastic constant C₁₂": 19.2, "elastic constant C₁₃": 6.6, "elastic constant C₃₃": 12.4, "elastic constant C₄₄": 6.9, "elastic constant C₆₆": 21.7}, "vCPU_hours": 49, "longest_run": "Our DFT code, PBE0 relaxation in a fixed cell for the elastic constants (14 atoms, 25 k-points, spin-polarised, 5 steps): 63 min on 16 vCPUs (Intel Xeon)", "time_is_shared_with": ["PBE0, Hill's mean", "PBE0, Reuss's bound, as under hydrostatic pressure"]}, {"method": "PBE0, Hill's mean", "program": "our DFT code", "structure_from": "PBE0", "calculation": "small strains in a hybrid", "magnetic_order_of_its_ground_state": "antiferromagnetic, undecided", "notes": ["Our DFT code strained the relaxed crystal in PBE0. Its stresses aren't corrected for its coarse k-mesh, since we make no such correction for a magnetic insulator."], "values": {"bulk modulus": 17.0}, "vCPU_hours": 49, "longest_run": "Our DFT code, PBE0 relaxation in a fixed cell for the elastic constants (14 atoms, 25 k-points, spin-polarised, 5 steps): 63 min on 16 vCPUs (Intel Xeon)", "time_is_shared_with": ["PBE0, Reuss's bound, as under hydrostatic pressure", "PBE0"]}, {"method": "PBE0, Reuss's bound, as under hydrostatic pressure", "program": "our DFT code", "structure_from": "PBE0", "calculation": "small strains in a hybrid", "magnetic_order_of_its_ground_state": "antiferromagnetic, undecided", "notes": ["Our DFT code strained the relaxed crystal in PBE0. Its stresses aren't corrected for its coarse k-mesh, since we make no such correction for a magnetic insulator."], "values": {"bulk modulus": 11.6}, "vCPU_hours": 49, "longest_run": "Our DFT code, PBE0 relaxation in a fixed cell for the elastic constants (14 atoms, 25 k-points, spin-polarised, 5 steps): 63 min on 16 vCPUs (Intel Xeon)", "time_is_shared_with": ["PBE0, Hill's mean", "PBE0"]}, {"method": "r²SCAN0", "program": "our DFT code", "structure_from": "r²SCAN0", "calculation": "small strains in a hybrid", "magnetic_order_of_its_ground_state": "antiferromagnetic, undecided", "notes": ["Our DFT code strained the relaxed crystal in r²SCAN0. Its stresses aren't corrected for its coarse k-mesh, since we make no such correction for a magnetic insulator."], "values": {"isotropic shear modulus": 14.5, "isotropic Young's modulus": 36.1, "isotropic Poisson's ratio": 0.243, "elastic constant C₁₁": 68.4, "elastic constant C₁₂": 22.2, "elastic constant C₁₃": 10.8, "elastic constant C₃₃": 22.4, "elastic constant C₄₄": 9.9, "elastic constant C₆₆": 23.1}, "vCPU_hours": 61, "longest_run": "Our DFT code, r²SCAN0 relaxation in a fixed cell for the elastic constants (14 atoms, 25 k-points, spin-polarised, 8 steps): 2.0 h on 16 vCPUs (Intel Xeon)", "time_is_shared_with": ["r²SCAN0, Hill's mean", "r²SCAN0, Reuss's bound, as under hydrostatic pressure"]}, {"method": "r²SCAN0, Hill's mean", "program": "our DFT code", "structure_from": "r²SCAN0", "calculation": "small strains in a hybrid", "magnetic_order_of_its_ground_state": "antiferromagnetic, undecided", "notes": ["Our DFT code strained the relaxed crystal in r²SCAN0. Its stresses aren't corrected for its coarse k-mesh, since we make no such correction for a magnetic insulator."], "values": {"bulk modulus": 23.5}, "vCPU_hours": 61, "longest_run": "Our DFT code, r²SCAN0 relaxation in a fixed cell for the elastic constants (14 atoms, 25 k-points, spin-polarised, 8 steps): 2.0 h on 16 vCPUs (Intel Xeon)", "time_is_shared_with": ["r²SCAN0, Reuss's bound, as under hydrostatic pressure", "r²SCAN0"]}, {"method": "r²SCAN0, Reuss's bound, as under hydrostatic pressure", "program": "our DFT code", "structure_from": "r²SCAN0", "calculation": "small strains in a hybrid", "magnetic_order_of_its_ground_state": "antiferromagnetic, undecided", "notes": ["Our DFT code strained the relaxed crystal in r²SCAN0. Its stresses aren't corrected for its coarse k-mesh, since we make no such correction for a magnetic insulator."], "values": {"bulk modulus": 19.5}, "vCPU_hours": 61, "longest_run": "Our DFT code, r²SCAN0 relaxation in a fixed cell for the elastic constants (14 atoms, 25 k-points, spin-polarised, 8 steps): 2.0 h on 16 vCPUs (Intel Xeon)", "time_is_shared_with": ["r²SCAN0, Hill's mean", "r²SCAN0"]}, {"method": "r²SCANh", "program": "our DFT code", "structure_from": "r²SCANh", "calculation": "small strains in a hybrid", "magnetic_order_of_its_ground_state": "antiferromagnetic, undecided", "notes": ["Our DFT code strained the relaxed crystal in r²SCANh. Its stresses aren't corrected for its coarse k-mesh, since we make no such correction for a magnetic insulator."], "values": {"isotropic shear modulus": 14.4, "isotropic Young's modulus": 35.7, "isotropic Poisson's ratio": 0.242, "elastic constant C₁₁": 66.2, "elastic constant C₁₂": 21.2, "elastic constant C₁₃": 10.9, "elastic constant C₃₃": 22.2, "elastic constant C₄₄": 10.1, "elastic constant C₆₆": 22.5}, "vCPU_hours": 37, "longest_run": "Our DFT code, r²SCANh relaxation in a fixed cell for the elastic constants (14 atoms, 25 k-points, spin-polarised, 6 steps): 43 min on 16 vCPUs (AMD EPYC)", "time_is_shared_with": ["r²SCANh, Hill's mean", "r²SCANh, Reuss's bound, as under hydrostatic pressure"]}, {"method": "r²SCANh, Hill's mean", "program": "our DFT code", "structure_from": "r²SCANh", "calculation": "small strains in a hybrid", "magnetic_order_of_its_ground_state": "antiferromagnetic, undecided", "notes": ["Our DFT code strained the relaxed crystal in r²SCANh. Its stresses aren't corrected for its coarse k-mesh, since we make no such correction for a magnetic insulator."], "values": {"bulk modulus": 23.0}, "vCPU_hours": 37, "longest_run": "Our DFT code, r²SCANh relaxation in a fixed cell for the elastic constants (14 atoms, 25 k-points, spin-polarised, 6 steps): 43 min on 16 vCPUs (AMD EPYC)", "time_is_shared_with": ["r²SCANh, Reuss's bound, as under hydrostatic pressure", "r²SCANh"]}, {"method": "r²SCANh, Reuss's bound, as under hydrostatic pressure", "program": "our DFT code", "structure_from": "r²SCANh", "calculation": "small strains in a hybrid", "magnetic_order_of_its_ground_state": "antiferromagnetic, undecided", "notes": ["Our DFT code strained the relaxed crystal in r²SCANh. Its stresses aren't corrected for its coarse k-mesh, since we make no such correction for a magnetic insulator."], "values": {"bulk modulus": 19.3}, "vCPU_hours": 37, "longest_run": "Our DFT code, r²SCANh relaxation in a fixed cell for the elastic constants (14 atoms, 25 k-points, spin-polarised, 6 steps): 43 min on 16 vCPUs (AMD EPYC)", "time_is_shared_with": ["r²SCANh, Hill's mean", "r²SCANh"]}]}, "without_a_value": [{"methods": ["AFQMC on the volume"], "why": "Our set-up doesn't run it: As it's set up here, AFQMC walks closed shells at one k-point, so it takes only an insulator without moments, and this crystal isn't one."}, {"methods": ["quasi-harmonic phonons (functional: r2SCAN)"], "why": "It ran, and gave no value of this that we count. Its report says: The bulk modulus, 30.7 GPa in the static crystal, changes far more steeply with that than a crystal's usually does. So the 25.9 GPa that it comes to when warm isn't counted as a result, and the coefficients, which are divided by it, are less sure."}, {"methods": ["quasi-harmonic phonons (functional: PBEsol)"], "why": "Our set-up doesn't run it: A crystal of layers, chains or molecules needs r2SCAN for its expansion, since that comes with the dispersion that holds them together."}, {"methods": ["quasi-harmonic phonons in a learned potential (potential: PET-MAD)", "quasi-harmonic phonons in a learned potential (potential: PET-OMAD)", "quasi-harmonic phonons in a learned potential (potential: PET-OMat)"], "why": "Our set-up doesn't run it: These potentials have no dispersion, so they give no expansion for a crystal of layers, chains or molecules."}, {"methods": ["the RPA on the bulk modulus"], "why": "Our set-up doesn't run it: For the magnetic cell of this crystal, with 14 atoms in 464 Å³, one of the RPA's runs could outlast the 20 hours on 32 vCPUs that a run is given here. The time also goes by a cell's electrons and its symmetry, and is longer for a metal, a magnet or a narrow gap, which take a finer k-mesh here."}, {"methods": ["small strains, on OFR2 in VASP"], "why": "Our set-up doesn't run it: It has no ground state to start from. The electrons did not reach self-consistency."}], "notes_on_the_results": {"notes_on_several_methods": [{"methods": ["BLYP", "revPBE", "RPBE", "B3LYP"], "note": "Its relaxation moved far from the starting structure, so its bonding may differ from the real crystal's."}, {"methods": ["BLYP", "revPBE", "RPBE", "B3LYP"], "note": "Its layers, chains or molecules are all but unbound in this functional, so its volume probably depends on where the relaxation stopped."}, {"methods": ["PBE+D3", "revPBE+D3", "r²SCAN+D3", "r²SCAN+D3, Hill's mean", "r²SCAN+D3, Reuss's bound, as under hydrostatic pressure", "HSE06+D3"], "note": "D3's coefficients change steeply with this crystal's size, which may have given it a false cell, energy, modulus or magnetic order."}]}}